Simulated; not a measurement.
{"formula": "Cu2SiSeS2", "space_group": "Imm2", "property": "Seebeck coefficient against doping and temperature", "of": {"carriers": "holes"}, "method": {"name": "Boltzmann equation at a constant relaxation time, on r²SCAN's bands with spin–orbit coupling", "program": "The DFT code and BoltzTraP2 26.3.1", "known_error": "In our tests on 18 doped crystals with gaps under 1 eV in r²SCAN, it missed 76 measured coefficients by 24 μV/K in the median, and nine in ten by under 100."}, "notes": ["BoltzTraP2 interpolated the bands from 354 k-points that symmetry leaves distinct, and misses further points near the edges by about 1 meV.", "The undoped values hang on the gap, and the coefficient above all on the assumption that electrons and holes have the same relaxation time. At 300 K they hold only for a perfect crystal, since a real one's defects can outnumber so few carriers.", "Each mass is that of one parabolic band with as many holes and the same conductivity or Seebeck coefficient. Those are of the holes alone, and count the undoped crystal's own among them.", "While one sign of carrier conducts, the coefficient depends on how the relaxation time changes with energy, and not on its length. The second set of values has scattering in proportion to the density of states, which in doped crystals missed measurements by more, nearly always falling short, and sometimes had the wrong sign.", "The highest power factor is sought among the dopings of 10¹⁷ to 10²¹ per cm³ that give the coefficient the carriers' own sign, and leave the Fermi level within 0.5 eV of the gap.", "Doping only moves the Fermi level in the static crystal's bands, which is crude at 10²¹ per cm³. Phonon drag and polarons are left out, and whether the crystal can be so doped or so heated isn't calculated.", "The remaining notes are on the crystal's structure and ground state.", "r²SCAN puts Cu's and Ag's filled d levels too high, so such a compound's gap is typically 0.6 to 1.1 eV too narrow, and can close."], "caution": "Some of these results are doubtful; see the notes after them.", "structure": {"cell": {"a": 3.745, "b": 11.056, "c": 5.371}, "sites": [["Cu", "4d", 0, 0.3252, 0], ["Si", "2a", 0, 0, 0.0602], ["Se", "2b", 0, 0.5, 0.2856], ["S", "4d", 0, 0.1631, 0.2632]], "relaxed_in": "r²SCAN", "starting_structure": "a calculated one, made by putting other elements into a structure from the Materials Project or the Crystallography Open Database and relaxing it with the learned potential PET-OMat"}, "values": {"net_doping_per_cm3": [1e+18, 1e+19, 1e+20, 1e+21], "seebeck_coefficient_microvolt_per_K": {"300 K": [578, 380, 183, 33], "600 K": [45, 419, 244, 72], "900 K": [-168, 21, 271, 111]}, "seebeck_coefficient_with_scattering_by_density_of_states_microvolt_per_K": {"300 K": [548, 351, 164, 12], "600 K": [-186, 366, 218, 36], "900 K": [-250, -125, 222, 62]}, "seebeck_coefficient_by_axis_microvolt_per_K": {"a": {"300 K": [577, 378, 182, 30], "600 K": [15, 413, 240, 66], "900 K": [-203, -19, 262, 102]}, "b": {"300 K": [571, 374, 184, 45], "600 K": [-387, 344, 264, 124], "900 K": [-315, -224, 296, 211]}, "c": {"300 K": [584, 386, 190, 42], "600 K": [383, 445, 255, 83], "900 K": [162, 300, 295, 120]}}, "conductivity_over_relaxation_time_1e18_per_ohm_m_s": {"300 K": [0.032, 0.32, 3.3, 24], "600 K": [0.083, 0.31, 3.0, 23], "900 K": [0.77, 0.71, 2.7, 21]}, "conductivity_over_relaxation_time_by_axis_1e18_per_ohm_m_s": {"a": {"300 K": [0.073, 0.74, 7.4, 52], "600 K": [0.19, 0.68, 6.5, 49], "900 K": [1.8, 1.6, 5.8, 44]}, "b": {"300 K": [0.0022, 0.022, 0.21, 1.9], "600 K": [0.017, 0.023, 0.21, 2.0], "900 K": [0.19, 0.13, 0.24, 2.5]}, "c": {"300 K": [0.021, 0.22, 2.2, 19], "600 K": [0.04, 0.21, 2.1, 19], "900 K": [0.28, 0.35, 2.0, 18]}}, "undoped_seebeck_coefficient_microvolt_per_K": {"300 K": -370, "600 K": -227, "900 K": -187}, "undoped_seebeck_coefficient_with_scattering_by_density_of_states_microvolt_per_K": {"300 K": -703, "600 K": -358, "900 K": -260}, "undoped_seebeck_coefficient_by_axis_microvolt_per_K": {"a": {"300 K": -378, "600 K": -254, "900 K": -220}, "b": {"300 K": -865, "600 K": -476, "900 K": -321}, "c": {"300 K": 167, "600 K": 162, "900 K": 140}}, "undoped_conductivity_over_relaxation_time_1e18_per_ohm_m_s": {"300 K": 0.00026, "600 K": 0.09, "900 K": 0.78}, "undoped_conductivity_over_relaxation_time_by_axis_1e18_per_ohm_m_s": {"a": {"300 K": 0.0006, "600 K": 0.21, "900 K": 1.9}, "b": {"300 K": 9.2e-05, "600 K": 0.026, "900 K": 0.2}, "c": {"300 K": 9.5e-05, "600 K": 0.031, "900 K": 0.27}}, "undoped_carriers_of_each_sign_per_cm3": {"300 K": 2400000000000000.0, "600 K": 8.9e+17, "900 K": 8.3e+18}, "fermi_level_below_the_valence_band_top_eV": {"300 K": [-0.11, -0.05, 0.02, 0.2], "600 K": [-0.25, -0.15, -0.02, 0.19], "900 K": [-0.28, -0.24, -0.09, 0.17]}, "conductivity_mass_in_electron_masses": {"300 K": [0.87, 0.87, 0.86, 1.2], "600 K": [0.94, 0.94, 0.96, 1.2], "900 K": [1.1, 1.1, 1.1, 1.3]}, "seebeck_mass_in_electron_masses": {"300 K": [1.9, 1.9, 1.8, 1.1], "600 K": [1.6, 1.6, 1.5, 1.2], "900 K": [1.4, 1.4, 1.4, 1.4]}, "highest_power_factor_over_relaxation_time_1e10_W_per_m_K2_s": {"300 K": 11, "600 K": 20, "900 K": 29}, "doping_at_that_power_factor_per_cm3": {"300 K": 1e+20, "600 K": 2e+20, "900 K": 4e+20}, "seebeck_coefficient_at_that_power_factor_microvolt_per_K": {"300 K": 167, "600 K": 174, "900 K": 167}, "gap_of_these_bands_eV": 0.5}, "ground_state": {"method": "r²SCAN", "program": "dft", "energy_above_hull_meV_per_atom": 5, "magnetic_order": "none"}, "notes_on_the_results": {"notes": ["The undoped crystal's own electrons and holes change the coefficient by 10 μV/K or more up to 10¹⁹ per cm³ at 600 K and up to 10²⁰ at 900 K, and the second set's often at heavier doping and lower temperature too. Those values, of which some even have their sign reversed, hang on the gap, and on giving electrons and holes the same relaxation time. r²SCAN usually makes a gap too narrow. HSE06 gives these bands a gap of 1.26 eV.", "The bands have a gap of 0.50 eV, against a gap of 0.50 eV without spin–orbit coupling.", "Within 0.3 eV of their top, the valence bands have maxima at the zone-boundary point k = (0, 1, 0) (one valley). Here k is in the reciprocal axes of the conventional cell. Valleys with a barrier of under 15 meV between them count as one.", "The values without an axis are for grains of all orientations side by side. It can conduct under 5% as well along b as it does at best, so the coefficient there is of little use, and a few carriers of the other sign can set it."]}, "run_times": {"this_property": ["r²SCAN+SOC single point with band energies, 4 runs (6 atoms, 160 k-points): from 10 s (bands at 10 k-points) to 1.9 min (bands at 116 k-points) on 4 vCPUs, summing to 4.1 min.", "BoltzTraP2, band interpolation and Boltzmann transport (6 atoms, 10 bands, 354 irreducible k-points): 22 s on 4 vCPUs (AMD EPYC).", "BoltzTraP2, band interpolation and search for valleys (6 atoms, 10 bands, 354 irreducible k-points): 15 s on 4 vCPUs (Intel Xeon).", "Together these used 19 vCPU-minutes."]}}